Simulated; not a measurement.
{"formula": "Pt4AuSe8", "space_group": "F-43m", "property": "electric field gradients and quadrupole couplings", "method": {"name": "r²SCAN", "program": "dft", "known_error": "In our tests on 74 crystals, 83 quadrupole couplings of various elements lay typically 10% from the measured ones, and within 25% four times in five, though small ones can be far off."}, "notes": ["The gradients are for atoms at rest. Vzz is the tensor's principal value of largest size. A site's number counts its element's sites in the structure's order.", "Spin–orbit coupling is left out, which can move the gradients at and beside Pt and Au. In our tests it moved some heavy elements' by next to nothing, and Bi's in Bi₂Se₃ by over half."], "caution": "Some of these results are doubtful; see the notes after them.", "values": {"sites": {"Pt": {"Vzz_1e21_V_per_m2": null}, "Au": {"Vzz_1e21_V_per_m2": 0.0}, "Se1": {"Vzz_1e21_V_per_m2": -0.82, "asymmetry": 0.0, "Vzz_axis": "along ⟨111⟩ (towards a neighbouring Au)"}, "Se2": {"Vzz_1e21_V_per_m2": -7.58, "asymmetry": 0.0, "Vzz_axis": "along ⟨111⟩"}}}, "structure": {"cell": {"a": 10.621}, "sites": [["Pt", "16e", 0.3775, 0.3775, 0.3775], ["Au", "4a", 0, 0, 0], ["Se", "16e", 0.1392, 0.1392, 0.1392], ["Se", "16e", 0.6136, 0.6136, 0.6136]], "relaxed_in": "r²SCAN", "starting_structure": "a calculated one from the Alexandria database"}, "ground_state": {"method": "r²SCAN", "program": "dft", "energy_above_hull_meV_per_atom": 58, "magnetic_order": "none"}, "notes_on_the_results": {"notes": ["In 10²¹ V/m², Vzz comes out as −8.34 (asymmetry 0.00) at Pt. That isn't given as a value, since it's what is left of large parts that cancel, on which our codes have disagreed.", "At Se1, a coarser mesh of k-points changes the gradient by 12%.", "By Löwdin's projections, Se1's p orbital along the axis of Vzz holds 1.50 electrons, and the two across it 1.44 each on average; Se2's p orbital along the axis of Vzz holds 1.49 electrons, and the two across it 1.41 each on average. These counts move charge from anions to cations, so they compare only between sites with like neighbours, and to about 0.03 electron. In our tests an imbalance of under 0.2 electron followed the gradient poorly."]}, "run_times": {"this_property": ["r²SCAN single point with electric field gradients, 2 runs (13 atoms): 38 s (7×7×7 k-mesh) and 60 s (9×9×9 k-mesh) on 4 vCPUs (Intel Xeon).", "r²SCAN single point (13 atoms, 7×7×7 k-mesh): 32 s on 4 vCPUs (Intel Xeon).", "Together these used 8.7 vCPU-minutes."]}}